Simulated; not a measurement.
{"formula": "CsAuI3", "space_group": "I4/mmm", "property": "the gap and the moments in a hybrid functional", "method": {"name": "a hybrid functional, starting from the crystal as relaxed in r²SCAN+rVV10", "program": "dft", "settings": {"hybrid": "B3LYP"}, "run_in": "B3LYP", "as_run": ["The DFT code calculated the crystal as relaxed in r²SCAN+rVV10, with no atom moved, in B3LYP, which has 20% exact exchange at every range, with parameters fitted to molecules."], "in_general": "Bands and any moments are made self-consistent in the hybrid from the ground state's magnetic order, with atoms held and without spin–orbit coupling. The less a crystal screens, the more exact exchange it needs. In our tests against 125 nonmagnetic solids' measured gaps, HSE06 was mostly nearer where PBE0 gave under 5 eV, which averaged 0.5 too wide. PBE0 was nearer above. Beyond 6.5 eV both fell short. The DFT code gives the levels and the moments, and our own scripts find the band edges among them.", "caveats": ["Spin–orbit coupling, which is left out, may narrow this gap. In our tests on 207 iodides, pooled over methods from PBE and r²SCAN to hybrids and G₀W₀, it took 0.2 eV off the gap in the median, and up to 0.5."]}, "notes": ["The DFT code calculated the crystal as relaxed in r²SCAN+rVV10, with no atom moved, in B3LYP, which has 20% exact exchange at every range, with parameters fitted to molecules."], "values": {"band_gap_by_B3LYP_in_eV": 1.1}, "structure": {"cell": {"a": 8.216, "c": 11.992}, "sites": [["Cs", "4d", 0, 0.5, 0.25], ["Au", "2a", 0, 0, 0], ["Au", "2b", 0, 0, 0.5], ["I", "4e", 0, 0, 0.2183], ["I", "8h", 0.2689, 0.2689, 0]], "relaxed_in": "r²SCAN+rVV10", "starting_structure": "a measured one from the Crystallography Open Database"}, "notes_on_the_results": {"notes": ["Band gap (B3LYP): 1.10 eV, indirect, from a point near k = (0.41, 0, 0.03) to a point near k = (0.49, 0, 0.01). At their nearest, the two edges' k-points lie 0.06 Å⁻¹ apart. The least direct gap is 1.13 eV, at a point near k = (0.45, 0, 0). Spin–orbit coupling, which is left out, may narrow this gap. In our tests on 207 iodides, pooled over methods from PBE and r²SCAN to hybrids and G₀W₀, it took 0.2 eV off the gap in the median, and up to 0.5. r²SCAN+rVV10's own gap is 0.54 eV, and its least direct gap is 0.56 eV. Here k is in the reciprocal axes of the conventional cell."]}, "run_times": {"this_calculation": ["B3LYP single point (10 atoms, 75 k-points): 64 s on 16 vCPUs (Intel Xeon).", "B3LYP single point with band energies (10 atoms, 75 k-points, bands at 6 k-points): 57 s on 16 vCPUs (AMD EPYC).", "Together these used 32 vCPU-minutes."]}}